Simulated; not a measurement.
{"formula": "SrPt2", "space_group": "Fd-3m", "property": "optical response and colour of a metal", "method": {"name": "r²SCAN", "program": "dft", "known_error": "In our tests on 21 metals, its reflectance near 633 nm missed the measured one by 4 percentage points in the median, but by 19 to 28 in copper, TiN and AuAl₂, and in an earlier test by 38 in VN."}, "notes": ["The spectrum is that of independent particles, without local fields or spin–orbit coupling. The free electrons' damping isn't calculated, but taken as 0.1 eV. The transitions between bands are smeared by 0.1 eV, and their lifetimes, which would smooth peaks and dips, are left out.", "A reflectance is a flat surface's at normal incidence, and the colour is that of its mirror reflection in daylight. They and ε are means over polarisations. The film is free-standing and has that mean ε, and the sunlight is AM1.5G. The sphere is far smaller than the wavelength, and a value for a range is a mean over photon energy.", "The lowest plasmon is taken as the first energy at which ε₁ rises through zero with an ε₂ under 2, or under 5 if that zero is sharp. The strongest peak of energy loss can lie far higher. Over 8 eV ε₁ often grazes zero, so the plasmon can be many eV wide, and another zero could have counted. Its energy hasn't been tested against measurement."], "structure": {"origin_choice": 2, "cell": {"a": 7.821}, "sites": [["Sr", "8a", 0.125, 0.125, 0.125], ["Pt", "16d", 0.5, 0.5, 0.5]], "relaxed_in": "r²SCAN", "starting_structure": "a calculated one from the Materials Project"}, "values": {"unscreened_plasma_energy_of_free_electrons_eV": 4.47, "lowest_plasmon_eV": 22.02, "interband_onset_eV": null, "reflectance_percent": {"450 nm": 47, "550 nm": 61, "633 nm": 64, "650 nm": 65}, "permittivity_at_633_nm": {"ε1": -9.2, "ε2": 19}, "interband_ε2": {"0.5 eV": 52, "0.75 eV": 27, "1 eV": 21, "1.25 eV": 22, "1.5 eV": 30, "2 eV": 18, "3 eV": 9.0, "5 eV": 7.5}, "plasmonic_quality_−ε1/ε2_at_633_nm": 0.48, "colour_CIELAB": {"L*": 82, "a*": -3, "b*": 11, "C*": 12}, "sunlight_absorbed_by_an_opaque_piece_percent": 40, "daylight_through_a_10_nm_film_percent": 27, "absorption_of_a_small_sphere_in_water_um2_per_um3": {"400 to 700 nm": 21, "700 to 1350 nm": 4.9}, "mean_interband_ε2_from_800_to_2500_nm": 27}, "ground_state": {"method": "r²SCAN", "program": "dft", "energy_above_hull_meV_per_atom": 0, "magnetic_order": "none"}, "notes_on_the_results": {"notes": ["The DFT code found the electrons' ground state again for the spectrum, with its own PAW datasets, at the structure that an earlier build had relaxed. The spectrum's ε₁ includes, at each photon energy, the part from the empty bands above those that are summed, and from the atoms' cores where their datasets allow that.", "The mean ε₁ first rises through zero at 1.13 eV, but with an ε₂ of 23 that is too damped to count as a plasmon. The lowest zero that is sharp, or has little loss, is the plasmon at 22.02 eV.", "Up to 8 eV, the mean ε₂ of the transitions between bands has local peaks of 36 at 1.6 eV, 7.6 at 5.0 eV and 5.8 at 7.7 eV. It is already over 1 at 0.3 eV, the lowest energy that is looked at, so no onset is given. A clear window, in which it stays under 1 just above the plasmon, is looked for only where the plasmon lies under 5 eV.", "Between 0.5 and 5 eV, a small sphere of it in water absorbs with its most prominent peak at 4.64 eV, where its cross-section for each volume is 68 μm² per μm³ and ε is −0.45 + 5.6i. The sphere's plasmon needs ε₁ near −3.5 and a small ε₂."]}, "run_times": {"this_property": ["r²SCAN single point with independent-particle optics (6 atoms, 8×8×8 k-mesh, 66 empty bands, k·p interpolation between the k-points): 9 s on 16 vCPUs (Intel Xeon)."]}}